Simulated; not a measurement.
{"formula": "Ni2RhSn", "space_group": "C2/m", "property": "Mössbauer parameters", "of": {"nucleus": "119Sn"}, "method": {"name": "r²SCAN", "program": "dft", "known_error": "In our tests its isomer shifts missed 27 measured ones by 0.12 mm/s on average, and its splittings were typically a quarter off, and too large for tin(II)."}, "notes": ["The parameters are for atoms at rest. Velocities are for the γ ray of 23.87 keV. The splitting has the sign of eQVzz, for the excited level's tabulated quadrupole moment Q of −132 mb (Stone, IAEA, INDC(NDS)-0833, 2021).", "The hyperfine field rests on the calculated magnetic order, leaves out its orbital and dipolar parts, and isn't given as a value. At Sb in Pd₂MnSb it was 15% too large (Phys. Rev. C 13, OSTI 7362589).", "The isomer shift is against CaSnO₃ or SnO₂, from the density at the nucleus by a straight line that is fitted to the measured shifts of 27 sites. How well it ranks similar crystals hasn't been tested.", "Spin–orbit coupling is left out, which can move the gradients at and beside Sn. In our tests it moved some heavy elements' by next to nothing, and Bi's in Bi₂Se₃ by over half.", "The gradients are those of the magnetic state, whose order, uneven filling of the orbitals or slight distortion can give a site a gradient or an asymmetry that the structure's symmetry forbids.", "The remaining notes are on the crystal's structure and ground state.", "r²SCAN can give a metal moments that are too large, or that the real one lacks, and can choose the wrong order."], "structure": {"cell": {"a": 8.104, "b": 3.912, "c": 7.805, "beta": 118.68}, "sites": [["Ni", "2a", 0, 0, 0], ["Ni", "2c", 0, 0, 0.5], ["Ni", "4i", 0.2454, 0, 0.3778], ["Rh", "4i", 0.2543, 0, 0.8719], ["Sn", "4i", 0.4983, 0, 0.7368]], "relaxed_in": "r²SCAN", "starting_structure": "a calculated one from the Alexandria database"}, "values": {"sites": {"Sn": {"isomer_shift_mm_per_s": 1.32, "quadrupole_splitting_mm_per_s": 0.3, "Vzz_1e21_V_per_m2": -3.57, "asymmetry": 0.09, "Vzz_axis": "at 52° to its shortest bond (to Ni)", "contact_hyperfine_field_T": null}}}, "ground_state": {"method": "r²SCAN", "program": "dft", "energy_above_hull_meV_per_atom": 57, "magnetic_order": "ferromagnetic"}, "notes_on_the_results": {"notes": ["At Sn the calculation gives a contact hyperfine field of −2.0 T, counted as positive along the crystal's net spin moment.", "By Löwdin's projections, Sn's valence shell holds 1.38 s and 3.00 p electrons, of which the p orbital along the axis of Vzz holds 1.03 electrons, and the two across it 0.99 each on average. These counts move charge from anions to cations, so they compare only between sites with like neighbours, and to about 0.03 electron. In our tests an imbalance of under 0.2 electron followed the gradient poorly. In a few test crystals an s electron was worth about +3.6 mm/s of shift, and a p electron −0.4."]}, "run_times": {"this_property": ["r²SCAN single point with electric field gradients, 2 runs (8 atoms, spin-polarised): 91 s (1,728 k-points) and 5.5 min (3,840 k-points) on 16 vCPUs.", "r²SCAN single point (8 atoms, 980 k-points, spin-polarised): 2.4 min on 16 vCPUs (Intel Xeon).", "Together these used 2.5 vCPU-hours."]}}